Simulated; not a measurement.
{"formula": "Pb3(B3O7)(NO3)", "space_group": "Pnma", "property": "relaxed structure and ground state", "method": {"name": "MS2", "program": "VASP 6.6.1", "in_general": "The crystal is relaxed with density functional theory in VASP, a plane-wave PAW code, using MS2, a meta-GGA functional, with spin. DFT starts from a learned potential's guess (PET-MAD or PET-OMat) where that lies near the starting structure, and from the starting structure too where the guess goes far. A few collinear magnetic orders are tried wherever a moment survives, and the relaxation keeps the starting symmetry unless such an order lowers it. All this is at 0 K, for perfectly ordered crystals, without zero-point energy, spin–orbit coupling, a Hubbard U or long-range dispersion forces. VASP gives the energies, forces and stresses, and our own optimiser moves the atoms and the cell, with the stress corrected for the finite cutoff. In our tests, runs on one structure settled in states up to 0.17 eV per atom apart, and volumes were up to 8% too small.", "caveats": ["Spin–orbit coupling, which is left out, may narrow this gap. In our tests on 186 insulators with lead, pooled over methods from PBE and r²SCAN to hybrids and G₀W₀, it took 0.3 eV off the gap in the median, and up to 1.4."]}, "structure": {"cell": {"a": 10.389, "b": 8.008, "c": 11.091}, "sites": [["Pb", "4c", 0.2255, 0.25, 0.0391], ["Pb", "8d", 0.0772, 0.5209, 0.7692], ["B", "4c", 0.1603, 0.25, 0.3046], ["B", "8d", 0.1252, 0.0991, 0.4972], ["N", "4c", 0.3893, 0.25, 0.5889], ["O", "4c", 0.0552, 0.25, 0.2151], ["O", "4c", 0.1077, 0.25, 0.5572], ["O", "4c", 0.2832, 0.25, 0.239], ["O", "4c", 0.3784, 0.25, 0.7016], ["O", "8d", 0.1024, 0.6135, 0.0325], ["O", "8d", 0.1213, 0.544, 0.5631], ["O", "8d", 0.1522, 0.0959, 0.3768]], "relaxed_in": "MS2", "starting_structure": "a measured one from the Crystallography Open Database", "before_relaxation": {"space_group": "Pnma", "cell": {"a": 10.348, "b": 7.891, "c": 11.212}, "sites": [["Pb", "4c", 0.2237, 0.25, 0.0362], ["Pb", "8d", 0.0867, 0.5191, 0.7647], ["B", "4c", 0.1539, 0.25, 0.3043], ["B", "8d", 0.1232, 0.0974, 0.4963], ["N", "4c", 0.3838, 0.25, 0.5942], ["O", "4c", 0.0437, 0.25, 0.2223], ["O", "4c", 0.1002, 0.25, 0.5538], ["O", "4c", 0.2734, 0.25, 0.2332], ["O", "4c", 0.3616, 0.25, 0.7012], ["O", "8d", 0.1024, 0.6151, 0.0377], ["O", "8d", 0.1209, 0.5484, 0.561], ["O", "8d", 0.1527, 0.0952, 0.3767]]}}, "values": {"volume_Å3_per_atom": 13.57, "density_g_per_cm3": 5.96, "formation_energy_eV_per_atom": -1.59, "band_gap_eV": 3.3, "least_direct_gap_eV": 3.35, "magnetic_order": "none"}, "measured": ["Measured at an unlisted temperature: a = 10.348 Å, b = 7.891 Å and c = 11.212 Å (Song et al., Inorganic Chemistry, 2013; COD 4335616). The relaxed volume is 0.8% larger. In the measured cell, the relaxed fractional coordinates put every atom within 0.18 Å of its measured place."], "notes_on_the_results": {"notes": ["Relaxed Pb₃(B₃O₇)(NO₃): space group Pnma, 68 atoms in the primitive cell, 13.57 Å³ per atom, 5.96 g/cm³", "Neighbours: Pb1 has 4 O (1 at 2.30, 2 at 2.31 and 1 at 2.63 Å) [PbO₄, all to one side, with angles of 57, 73, 91 and 112°]. Pb2 has 8 O (3 at 2.30 to 2.36 and 5 at 2.94 to 3.11 Å) [1 more O at 3.21 Å]. B1 has 4 O (3 at 1.47 and 1 at 1.48 Å). B2 has 3 O (1 at 1.36, 1 at 1.37 and 1 at 1.39 Å). N has 3 O (1 at 1.25 and 2 at 1.26 Å). O1 has 1 B at 1.48 Å and 3 Pb (2 at 2.30 and 1 at 2.63 Å). O2 has 2 B at 1.39 Å (121° apart). O3 has 1 B at 1.47 Å and 3 Pb (1 at 2.30 and 2 at 2.36 Å). O4 has 1 N at 1.25 Å and 2 Pb at 3.01 Å. O5 has 1 N at 1.26 Å. O6 has 1 B at 1.36 Å and 2 Pb at 2.31 and 2.34 Å. O7 has 2 B at 1.37 and 1.47 Å (122° apart) and 1 Pb at 2.94 Å. The shortest Pb–B distance is 3.02 Å, Pb–N 3.32 Å and Pb–Pb 3.67 Å.", "Formation energy: −1.590 eV per atom, from fcc Pb (space group Fm-3m), α-rhombohedral B (space group R-3m), N₂ molecules and O₂ molecules.", "Magnetism: no moments survive from a start with parallel spins.", "Band gap (MS2): 3.30 eV, indirect, from Γ to the zone-boundary point k = (0.5, 0, 0.5). The least direct gap is 3.35 eV, at Γ. Spin–orbit coupling, which is left out, may narrow this gap. In our tests on 186 insulators with lead, pooled over methods from PBE and r²SCAN to hybrids and G₀W₀, it took 0.3 eV off the gap in the median, and up to 1.4. Here k is in the reciprocal axes of the conventional cell."]}, "run_times": {"this_calculation": ["The learned potential PET-MAD, first guess at the structure, which DFT may not use (68 atoms): 22 s on 4 vCPUs (Intel Xeon).", "VASP, MS2 single point (68 atoms, 8 k-points, spin-polarised, light settings): 24 min on 16 vCPUs (AMD EPYC).", "The learned potential PET-OMat, finite-difference Hessian to precondition DFT's relaxation, 2 runs (68 atoms): 20 to 22 s each on 4 vCPUs.", "VASP, MS2 relaxation (68 atoms, 8 k-points, 9 steps): 85 min on 16 vCPUs (AMD EPYC).", "VASP, MS2 relaxation (68 atoms, 24 k-points, 3 steps): 35 min on 32 vCPUs (AMD EPYC).", "VASP, MS2 single point with band energies (68 atoms, 12 k-points, bands at 65 k-points): 2.0 h on 16 vCPUs (AMD EPYC).", "Together these used 80 vCPU-hours."]}}